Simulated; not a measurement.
{"formula": "CsPb2Br5", "space_group": "I4/mcm", "property": "the thermal expansion, the Grüneisen parameter, and the volume and bulk modulus when warm", "method": {"name": "quasi-harmonic phonons, starting from the crystal as relaxed in r²SCAN+rVV10", "program": "The DFT code; the learned potential PET-OMAD; the learned potential PET-MAD; the learned potential PET-OMat", "settings": {"functional": "PBEsol", "axes": false}, "run_in": "PBEsol", "by_quantity": ["bulk modulus: PBEsol, Reuss's bound at 300 K, on the crystal relaxed again in that", "Grüneisen parameter: PBEsol, quasi-harmonic to first order, at 300 K, on the crystal relaxed again in that", "heat capacity: PBEsol, quasi-harmonic to first order, at constant pressure, with the electrons' part, if any, at 300 K, on the crystal relaxed again in that", "linear thermal expansion: PBEsol, quasi-harmonic to first order, at 300 K, on the crystal relaxed again in that; a mean over directions"], "in_general": "Phonons at a few wavevectors are calculated with the crystal pulled and pushed, after relaxing it in the chosen functional. Grüneisen's relation gives the expansion, at the volume of 0 K. Further anharmonicity and magnetic disorder are left out. For 50 simple crystals at 300 K, PBEsol and r²SCAN were typically 5–10% off measurement, and one time in ten a quarter off (Adachi, 2009; Corruccini and Gniewek, 1961; others). The DFT code gives the forces and stresses. Our own scripts take the compliance and the phonons by finite differences, and sum over the modes. Learned potentials, on structures that they relaxed, usually guide the choice of wavevectors and swelling.", "caveats": ["This first-order formula was chosen here over the full quasi-harmonic one because it matched measured expansions better, and this crystal may have been among those compared."]}, "caution": "Some of these results are doubtful; see the notes after them.", "structure": {"cell": {"a": 8.452, "c": 14.983}, "sites": [["Cs", "4a", 0, 0, 0.25], ["Pb", "8h", 0.1653, 0.6653, 0], ["Br", "4c", 0, 0, 0], ["Br", "16l", 0.1527, 0.6527, 0.3691]], "relaxed_in": "r²SCAN+rVV10", "starting_structure": "a calculated one from the Materials Project"}, "values": {"mean_linear_thermal_expansion_at_300_K_by_PBEsol_in_10⁻⁶/K": 53.0, "mean_linear_thermal_expansion_from_300_to_1000_K_by_PBEsol_in_10⁻⁶/K": null, "mean_Grüneisen_parameter_at_300_K_by_PBEsol": 1.65, "thermal_pressure_coefficient_at_300_K_by_PBEsol_in_MPa/K": 2.01, "Reuss_bulk_modulus_at_300_K_by_PBEsol_in_GPa": "8.9 (and 13.2 at 0 K without vibrations)", "heat_capacity_at_constant_pressure_at_300_K_by_PBEsol_in_J/(K·mol_of_atoms)": 26.6, "volume_at_300_K_with_vibrations_by_PBEsol_in_Å³_per_atom": "35.11 (and 33.45 without them)", "mean_linear_thermal_expansion_at_300_K_in_the_full_quasi-harmonic_approximation_by_PBEsol_in_10⁻⁶/K": null, "share_of_the_positive_part_of_the_expansion_at_300_K_that_modes_with_a_negative_Grüneisen_parameter_cancel_by_PBEsol_in_%": 0}, "notes_on_the_results": {"notes": ["Thermal expansion, quasi-harmonic to first order, in the DFT code with PBEsol, after relaxing the crystal again in that method, to 33.45 Å³ per atom. The phonons are frozen waves at 3 special wavevectors, in supercells of up to 64 atoms, with the crystal pulled and pushed by up to 0.8%. As a check, a set that samples the zone more coarsely (one special wavevector, in a supercell of 32 atoms) gives a mean coefficient of 51.1 × 10⁻⁶/K and a mean Grüneisen parameter of 1.59. Both sets were chosen from the lattice alone, since none of the learned potentials could guide the choice.", "At 300 K the mean linear coefficient is 53.0 × 10⁻⁶/K. The mean coefficient is 50.2 at 100 K and 52.5 at 200 K. By 400 K its mean length has changed by over 1.7%, beyond which this first-order theory isn't trusted. At face value, and if the crystal stays solid, it gives 53.1 at 400 K, 53.2 at 500 K, 53.3 at 700 K, 53.3 at 1000 K, 53.3 at 1300 K and an average of 53.2 from 300 to 1000 K, which isn't counted as a result. The modes and the stiffness are kept as at 0 K, so a real crystal's coefficient usually rises further when hot.", "At 300 K the coefficient is the mean Grüneisen parameter, 1.65, times the heat capacity, 1.22 J/(K cm³), over three times the bulk modulus, 12.6 GPa by Reuss's bound, all at the volume that zero-point motion gives at 0 K. The first two multiply to the thermal pressure coefficient, by which the pressure rises at fixed volume: 2.01 MPa/K. The full quasi-harmonic approximation, which lets the crystal soften as it swells, runs away by 300 K. Here the full approximation takes each frequency as a straight line in the strain. In our test on seven cubic crystals, a fifth to a third of its rise over the first-order value came from that simplification.", "The lowest third of the modes, at 37 cm⁻¹ on average and with 47% of their kinetic energy on Pb, have a Grüneisen parameter of 2.42, and add 26.2 × 10⁻⁶/K to the mean coefficient. For the middle third (69 cm⁻¹, 75% on Br) those are 1.98 and 21.2, and for the highest (112 cm⁻¹, 86% on Br) 0.53 and 5.6. In the coarser set of wavevectors the parameters differ from these by up to 0.29, and the frequencies by up to 2%. Modes with a negative Grüneisen parameter cancel under 1% of what the rest adds. In the coarser set that share is 0%.", "Zero-point motion changes the static crystal's volume by +0.63%, and warming to 300 K by a further +4.28%, which makes 35.11 Å³ per atom. That takes the bulk modulus from the static crystal's 13.2 GPa to 8.9. The heat capacity at 300 K is 24.6 J/(K·mol of atoms) at constant volume, and 26.6 at constant pressure.", "The calculated modes' frequencies follow, in cm⁻¹ at the volume of 0 K, with each one's Grüneisen parameter under an even pressure in brackets. At q = (0, 0, 1/2), which stands for 25.0% of the zone: 2 × 12 (3.37), 16 (3.80), 2 × 31 (1.62), 35 (1.27), 2 × 35 (2.80), 39 (6.79), 39 (1.65), 2 × 43 (2.16), 44 (3.14), 2 × 53 (3.24), 54 (1.01), 2 × 55 (1.83), 60 (1.86), 2 × 63 (2.16), 66 (2.27), 66 (2.25), 68 (2.92), 68 (0.40), 71 (1.87), 2 × 73 (1.66), 2 × 74 (2.19), 75 (1.62), 83 (1.77), 86 (0.60), 91 (1.65), 94 (1.46), 2 × 95 (0.80), 100 (1.38), 2 × 109 (0.00), 2 × 111 (0.44), 111 (0.12), 127 (0.11), 2 × 129 (0.31), 145 (0.05), 148 (0.04). At q = (1/2, 0, 0), which stands for 50.0% of the zone: 19 (2.91), 23 (2.48), 29 (1.17), 30 (1.75), 32 (1.46), 34 (1.45), 37 (2.02), 37 (1.83), 40 (1.93), 43 (1.96), 44 (2.45), 45 (2.37), 47 (1.08), 48 (4.22), 49 (2.84), 52 (2.23), 53 (3.61), 54 (2.34), 55 (2.51), 59 (2.19), 59 (3.28), 62 (2.74), 65 (2.10), 65 (2.05), 72 (1.88), 72 (1.04), 73 (2.19), 74 (1.30), 80 (1.58), 81 (1.43), 84 (1.67), 84 (1.77), 87 (1.79), 90 (1.43), 91 (1.05), 95 (1.00), 105 (0.62), 105 (0.66), 2 × 107 (0.02), 111 (0.62), 116 (0.69), 124 (−0.01), 128 (0.19), 128 (0.22), 131 (0.07), 138 (0.00), 143 (0.07). At q = (1/2, 1/2, 1/2), which stands for 25.0% of the zone: 2 × 25 (3.38), 2 × 28 (2.07), 2 × 33 (1.13), 2 × 33 (0.84), 2 × 36 (2.52), 2 × 41 (5.29), 2 × 48 (2.72), 2 × 51 (2.13), 2 × 57 (3.34), 2 × 59 (1.67), 2 × 62 (1.93), 2 × 66 (2.23), 2 × 71 (0.96), 2 × 78 (2.02), 2 × 78 (1.75), 2 × 84 (1.67), 2 × 85 (1.76), 2 × 101 (0.90), 2 × 102 (0.78), 2 × 110 (0.10), 2 × 113 (0.47), 2 × 119 (0.00), 2 × 125 (0.08), 2 × 144 (0.11). Here q is in the reciprocal axes of the conventional cell.", "In DFT the crystal is stable at the wavevectors that were calculated, at the volume that it has at rest. But in the learned potentials PET-OMAD, PET-MAD and PET-OMat, which relax the structure in place of DFT, the crystal has imaginary modes of 6i, 7i and 10i cm⁻¹ at rest or under a slight strain. None of the distortions that DFT tried, frozen in with nothing relaxed, lowers its energy noticeably. If it has a very soft mode after all, DFT's wavevectors miss what that adds. Left out are defects, melting and other changes of phase, and any anharmonicity beyond the modes' shift with strain."], "on_the_method": {"caveats": ["In DFT the crystal is stable at the wavevectors that were calculated, at the volume that it has at rest. But in the learned potentials PET-OMAD, PET-MAD and PET-OMat, which relax the structure in place of DFT, the crystal has imaginary modes of 6i, 7i and 10i cm⁻¹ at rest or under a slight strain.", "The full quasi-harmonic approximation, which lets the crystal soften as it swells, runs away by 300 K. Here the full approximation takes each frequency as a straight line in the strain. In our test on seven cubic crystals, a fifth to a third of its rise over the first-order value came from that simplification."]}}, "run_times": {"this_calculation": ["PBEsol single point, 18 runs (16 atoms): from 6 s (16 k-points) to 15 s (75 k-points) on 4 vCPUs (AMD EPYC), summing to 3.1 min.", "PBEsol single point, 61 runs: from 10 s (32 atoms, 18 k-points) to 69 s (64 atoms, 12 k-points) on 16 vCPUs, summing to 28 min.", "PBEsol relaxation (16 atoms, 16 k-points, 6 steps): 14 s on 4 vCPUs (AMD EPYC).", "The learned potential PET-OMAD, relaxation, and quasi-harmonic phonons in supercells (16-atom unit cell): 56 s on 4 vCPUs (AMD EPYC).", "The learned potential PET-MAD, relaxation, and quasi-harmonic phonons in supercells (16-atom unit cell): 55 s on 4 vCPUs (AMD EPYC).", "The learned potential PET-OMat, relaxation, and quasi-harmonic phonons in supercells (16-atom unit cell): 54 s on 4 vCPUs (AMD EPYC).", "The learned potential PET-MAD, search for soft phonons and shears in small supercells, with nothing relaxed (16-atom unit cell, 4 irreducible q-points): 28 s on 4 vCPUs (AMD EPYC).", "The learned potential PET-OMat, search for soft phonons and shears in small supercells, with nothing relaxed (16-atom unit cell, 4 irreducible q-points): 23 s on 4 vCPUs (AMD EPYC).", "Together these used 7.8 vCPU-hours."]}}